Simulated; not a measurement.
{"formula": "ZrRhIrSn", "space_group": "F-43m", "property": "magnetic ground state among collinear orders", "method": {"name": "r²SCAN", "program": "dft", "known_error": "On metals with no moment on V to Ni or in an f shell in our tests, it told rightly whether a magnet has a net moment or is an antiferromagnet in 4 of 7, gave moments to 7 of 18 that have no magnetic order, and made weak magnets' moments several times too large. Its competing phases and elements may have used any of our builds. Put on one zero, their energies agreed within 0.13 meV per atom in nine of ten, but about one magnetic run in fifty ended in another state."}, "notes": ["The moments are spins alone, and a site's is that within a sphere whose radius is about 0.4 of its atom's shortest bond.", "The values with spin–orbit coupling rest on a further run, with no atom moved and the spins started along c. All the others leave it out.", "The magnetic orders were compared without spin–orbit coupling, which is strong on Rh, and can change which is lowest."], "caution": "Some of these results are doubtful; see the notes after them.", "structure": {"cell": {"a": 6.509}, "sites": [["Zr", "4a", 0, 0, 0], ["Rh", "4c", 0.25, 0.25, 0.25], ["Ir", "4d", 0.75, 0.75, 0.75], ["Sn", "4b", 0.5, 0.5, 0.5]], "relaxed_in": "r²SCAN", "starting_structure": "a calculated one from the Alexandria database"}, "values": {"magnetic_order": "antiferromagnetic", "kind_of_order_is_decided_in_this_method": true, "net_moment_μB_per_formula_unit": 0.0, "site_moments_μB": {"Rh": [0.5, -0.5]}, "with_spin_orbit": {"sizes_of_spin_moments_μB": {"Rh": 0.48}}, "without_it_on_the_same_k_points": {"sizes_of_spin_moments_μB": {"Rh": 0.49}}, "list_of_orders": [{"order": "the ground state's order (spins opposed in half of the Rh–Rh pairs at 4.60 Å)", "energy_meV_per_magnetic_atom": -21}, {"order": "parallel spins (0.1 μB on Rh)", "energy_meV_per_magnetic_atom": -0.8}, {"order": "no moments", "energy_meV_per_magnetic_atom": 0}]}, "ground_state": {"method": "r²SCAN", "program": "dft", "energy_above_hull_meV_per_atom": 106}, "notes_on_the_results": {"notes": ["By their coarse meshes of k-points, the list's energies can be several meV off.", "Spins are opposed in half of the Rh–Rh pairs at 4.60 Å and in all at 6.51 Å. The spins form alternating (111) layers, 3.8 Å apart. DFT often gives a metal weak moments that the real one lacks, so this one's may not be real.", "This is the lowest state found from nine collinear starts. The list's distances and energies, per Rh, are from rougher runs with fewer k-points, on the structure relaxed from parallel spins. With the full k-points, and relaxed only where that promised a gain, this state lies 15.7 meV per Rh below the state without moments. Relaxing this order promised next to no gain, so its structure is the one to which the parallel start relaxed.", "Spin–orbit coupling takes the ground state's density of states at the Fermi level from 0.32 to 0.21 per eV per atom."]}}